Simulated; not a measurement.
{"formula": "TlHgRuCl6", "space_group": "C2", "property": "refractive index and optical absorption", "method": {"name": "r²SCAN+rVV10 by independent particles, moved to HSE06's gap, without excitons, local fields, phonons or spin–orbit coupling", "program": "dft", "known_error": "We have no test on magnets, and in our tests on 54 other crystals with direct gaps over 1.2 eV, it missed the refractive index measured below the gap by 3% on average."}, "notes": ["Spin–orbit coupling, which is left out, may change the gap and this spectrum.", "The onsets share the error of HSE06's gap. In our one test on a magnet of a 4d or 5d metal HSE06's gap was about 2 eV wider than the measured one, and in 44 magnetic insulators of 3d metals it missed by 0.7 eV on average.", "Coordinates of k are in the reciprocal axes of the conventional cell.", "The remaining notes are on the crystal's structure and ground state.", "Without a U, the gap in r²SCAN+rVV10 of a compound with moments on an open d shell can be several times too narrow.", "The magnetic orders were compared without spin–orbit coupling, which is strong on Ru, and can change which is lowest.", "r²SCAN+rVV10 can choose the wrong magnetic order, or give one to a crystal that really has none."], "caution": "Some of these results are doubtful; see the notes after them.", "values": {"refractive_index_at_long_wavelengths": 2.2, "electronic_permittivity": 4.86, "refractive_index_at_589_nm": 1.92, "refractive_index_at_589_nm_by_polarisation": {"at 20° from c": 1.75, "along b": 1.97, "at 45° from a": 2.03}, "birefringence_at_long_wavelengths": 0.221, "birefringence_at_589_nm": 0.274, "abbe_number": null, "onset_of_direct_absorption_at_1_per_μm_eV": 1.64, "onset_above_band_gap_eV": 0.02, "onset_of_direct_absorption_at_10_per_μm_eV": 1.87, "direct_absorption_at_589_nm_per_μm": 6.7, "efficiency_of_an_ideal_solar_cell_0.5_μm_thick_by_direct_absorption_percent": 23.8}, "structure": {"cell": {"a": 14.079, "b": 10.878, "c": 6.899, "beta": 115.16}, "sites": [["Tl", "2a", 0, 0, 0], ["Tl", "2b", 0, 0.3792, 0.5], ["Hg", "4c", 0.2279, 0.7501, 0.6661], ["Ru", "4c", 0.2498, 0.0995, 0.8001], ["Cl", "4c", 0.1365, 0.1233, 0.4343], ["Cl", "4c", 0.1374, 0.5903, 0.8275], ["Cl", "4c", 0.1401, 0.2239, 0.8981], ["Cl", "4c", 0.1451, 0.4596, 0.2825], ["Cl", "4c", 0.1473, 0.9303, 0.8061], ["Cl", "4c", 0.15, 0.7627, 0.2429]], "relaxed_in": "r²SCAN+rVV10", "starting_structure": "a calculated one from the Alexandria database"}, "ground_state": {"method": "r²SCAN+rVV10", "program": "dft", "energy_above_hull_meV_per_atom": 47, "magnetic_order": "ferromagnetic", "kind_of_order_is_decided_in_this_method": false}, "notes_on_the_results": {"notes": ["Every transition is moved up by 1.29 eV, which makes the least direct gap 1.64 eV, as in HSE06. That is also its band gap, to within 0.02 eV.", "The transition across r²SCAN+rVV10's least direct gap, at the zone-boundary point k = (1, 0, −0.5), is weak: its Kane energy 2|p|²/m is 0.10 eV, as a mean over polarisations. No transition at that point up to 3.0 eV higher has a mean Kane energy of 1 eV.", "Some polarisation reaches 1 per μm at 1.64 eV, and at 1.78 eV all of them do, a spread of 0.14 eV. The first polarisation lies along b and the last nearly perpendicular to the bc plane, 90° apart.", "Up to 9 eV, the mean ε₂, smoothed by 0.1 eV, has peaks of 2.7 at 1.9 eV, 3.4 at 3.8 eV, 4.5 at 5.9 eV and 4.9 at 7.4 eV.", "Light of 589 nm lies above the direct gap, so the index there is the real part of a complex one, which we haven't tested and which can change fast with the wavelength. The mean index doesn't rise from 656 nm to 486, where it is 2.58 and 2.09, so it has no Abbe number.", "Sunlight (AM1.5G) offers 24.8 mA/cm² above the band gap of 1.62 eV, of which a film 500 nm thick on a mirror, with no reflection at its front, absorbs 19.6. With only the radiative loss of a perfect absorber with that gap, a film's efficiency would be 23.8%. That is as uncertain as the absorption near the edge.", "The shift exceeds the gap that it corrects, so the strength of the absorption near the edge is uncertain. Where that absorption is strong, the index is uncertain too, even at long wavelengths. In a magnet one shift for all transitions is crude, and those within an ion's own shell, which colour many such crystals, are missing. With Tl, spin–orbit coupling could lower the edge by anything from almost nothing to about 1.2 eV, and no value from this spectrum is corrected for that. If p, d or f levels of Tl and Hg form a band edge, spin–orbit coupling mixes them, which can brighten a weak or forbidden transition, though not one that parity forbids, and can shrink the spread between polarisations.", "The remaining notes are on the crystal's structure and ground state.", "The crystal's relaxation began in space group P312 with 9 atoms in the primitive cell, and didn't keep that symmetry.", "The magnetic order is undecided, since an order that lay near or below parallel spins in rougher runs has no final run on this structure."]}, "run_times": {"this_property": ["HSE06 single point with band energies (18 atoms, 18 k-points, bands at 6 k-points, spin-polarised): 2.1 min on 16 vCPUs (AMD EPYC).", "r²SCAN+rVV10 single point with independent-particle optics (18 atoms, 96 k-points, 48-point k-mesh for the optics, 188 bands, k·p interpolation between the k-points, spin-polarised): 3.3 min on 16 vCPUs (Intel Xeon).", "r²SCAN+rVV10 single point with independent-particle optics (18 atoms, 96 k-points, 1 k-point for the optics, 33 empty bands, spin-polarised): 76 s on 16 vCPUs (AMD EPYC).", "Together these used 1.8 vCPU-hours."]}}